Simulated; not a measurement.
{"formula": "Cs4Al2S5", "space_group": "P-1", "property": "spin–orbit splittings at the band edges", "method": {"name": "r²SCAN with spin–orbit coupling", "program": "dft", "known_error": "In our tests on 11 semiconductors with no atom heavier than tellurium, r²SCAN's split-off energies were typically 5% under the measured ones (in Carrier and Wei, arXiv:cond-mat/0403409), while its gaps are usually too narrow, and its spin splittings have had only one test against measurement (Sakano et al., arXiv:1205.3005)."}, "notes": ["The bands, and so the gap, were made self-consistent with spin–orbit coupling, with no atom moved.", "The crystal has an inversion, which with time reversal keeps every level twofold, so no band's spins are split.", "The remaining notes are on the crystal's structure and ground state.", "The gap in r²SCAN+rVV10 is typically 20 to 30% too narrow, by our tests."], "values": {"r²SCAN_gap_without_the_coupling_eV": 3.65, "r²SCAN_gap_with_the_coupling_eV": 3.65, "valence_top_at": "Γ", "conduction_bottom_at": "Γ", "valence_spin_splitting_meV": 0, "valence_spin_splitting_coefficient_α_eV_Å": 0, "conduction_spin_splitting_meV": 0, "conduction_spin_splitting_coefficient_α_eV_Å": 0}, "structure": {"cell": {"a": 7.593, "b": 8.999, "c": 10.73, "alpha": 77.48, "beta": 85.97, "gamma": 80.38}, "sites": [["Cs", "2i", 0.0546, 0.1064, 0.2525], ["Cs", "2i", 0.2184, 0.5737, 0.3717], ["Cs", "2i", 0.4027, 0.7935, 0.9903], ["Cs", "2i", 0.4178, 0.8245, 0.5908], ["Al", "2i", 0.0921, 0.4137, 0.9031], ["Al", "2i", 0.2699, 0.2261, 0.7139], ["S", "2i", 0.0936, 0.1667, 0.8978], ["S", "2i", 0.1502, 0.1947, 0.5406], ["S", "2i", 0.1913, 0.455, 0.0852], ["S", "2i", 0.2577, 0.4853, 0.7247], ["S", "2i", 0.4562, 0.9038, 0.263]], "relaxed_in": "r²SCAN+rVV10", "starting_structure": "a guess, made by putting other elements into another crystal's structure, and relaxing or resizing it with learned potentials"}, "ground_state": {"method": "r²SCAN+rVV10", "program": "dft", "energy_above_hull_meV_per_atom": 0, "magnetic_order": "none"}, "notes_on_the_results": {"notes": ["Without the coupling, neither edge is a threefold level that lies clear of the other bands, so no split-off energy is given."]}, "run_times": {"this_property": ["r²SCAN single point (22 atoms, 18 k-points): 24 s on 4 vCPUs (Intel Xeon).", "r²SCAN single point (22 atoms, 60 k-points): 17 s on 16 vCPUs (Intel Xeon).", "r²SCAN single point with band energies, 2 runs (22 atoms, 18 k-points): 15 s (bands at 37 k-points) and 48 s (bands at 94 k-points) on 16 vCPUs (Intel Xeon).", "r²SCAN+SOC single point with band energies (22 atoms, 18 k-points, with a search for the band edges over many further k-points): 40 s on 16 vCPUs (AMD EPYC).", "Together these used 34 vCPU-minutes."]}}